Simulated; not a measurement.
{"formula": "Cs2I3O8(IO3)", "space_group": "P6_3", "property": "dielectric response", "method": {"name": "r²SCAN perturbation theory, at 0 K", "program": "dft", "known_error": "In our tests against measurements, in r²SCAN, electronic permittivities of main-group and closed-shell compounds were typically 4% too high (65 crystals)."}, "notes": ["The indices and the reflectance, at normal incidence, hold well below the gap and above the vibrations, and the polarisability is by Clausius and Mossotti's relation. A single permittivity is a mean over directions, and the single index and the reflectance follow from the mean electronic permittivity. The principal indices are listed lowest first, and the birefringence is their spread.", "Tensors have x along a and y in the plane of a and b, and a Born tensor is that of the atom at its site's listed position, with a row for each direction of the field. An element's sites are numbered in the structure's order.", "The listed frequencies are harmonic, at Γ and transverse, with each degenerate set given once, and a negative one is imaginary. Stability away from Γ wasn't calculated.", "The values leave out spin–orbit coupling.", "The remaining notes are on the crystal's structure and ground state.", "The gap in r²SCAN is typically 20 to 30% too narrow, by our tests."], "caution": "Some of these results are doubtful; see the notes after them.", "values": {"static_permittivity": null, "electronic_permittivity": 3.59, "ionic_permittivity": null, "refractive_index": 1.9, "principal_refractive_indices": [1.816, 1.934, 1.934], "birefringence": 0.117, "reflectance_below_the_gap": 0.096, "electronic_polarisability_Å3_per_formula_unit": 35.5, "static_permittivity_tensor": null, "electronic_permittivity_tensor": [[3.74, 0, 0], [0, 3.74, 0], [0, 0, 3.3]], "born_charges_e": [{"site": "Cs1", "mean": 1.41, "tensor": [[1.49, 0, 0], [0, 1.49, 0], [0, 0, 1.23]]}, {"site": "Cs2", "mean": 1.44, "tensor": [[1.35, 0, 0], [0, 1.35, 0], [0, 0, 1.62]]}, {"site": "I1", "mean": 3.29, "tensor": [[3.34, -0.12, 0], [0.12, 3.34, 0], [0, 0, 3.18]]}, {"site": "I2", "mean": 4.6, "tensor": [[6.52, -2.24, 0.25], [-2.44, 3.75, 0.37], [-0.04, 0.54, 3.54]]}, {"site": "O1", "mean": -2.83, "tensor": [[-3.79, 0.61, 0], [-0.61, -3.79, 0], [0, 0, -0.91]]}, {"site": "O2", "mean": -3.05, "tensor": [[-4.24, -0.71, 0], [0.71, -4.24, 0], [0, 0, -0.66]]}, {"site": "O3", "mean": -1.63, "tensor": [[-1.95, 0.04, 0], [0.09, -2.11, 0], [-0.43, -0.03, -0.82]]}, {"site": "O4", "mean": -1.57, "tensor": [[-1.57, 0.62, 0.75], [0.59, -1.28, -0.56], [0.36, -0.25, -1.87]]}, {"site": "O5", "mean": -1.49, "tensor": [[-1.15, 0.21, -0.39], [0.25, -0.98, -0.33], [-0.21, 0.13, -2.33]]}], "infrared_active_frequencies_cm-1": [-59, 49, 56, 59, 61, 76, 76, 103, 106, 132, 135, 144, 181, 181, 210, 216, 251, 252, 295, 301, 322, 332, 367, 383, 387, 536, 735, 754, 772, 789, 802, 823], "permittivity_that_each_adds": null, "other_optical_frequencies_cm-1": [-58, 33, 42, 49, 55, 56, 68, 82, 86, 91, 106, 116, 134, 149, 184, 185, 211, 216, 252, 252, 301, 303, 321, 354, 379, 383, 389, 537, 723, 769, 781, 789, 807, 848], "highest_polar_longitudinal_frequency_cm-1": 848}, "structure": {"cell": {"a": 7.311, "c": 13.874}, "sites": [["Cs", "2b", "1/3", "2/3", 0], ["Cs", "2b", "1/3", "2/3", 0.3722], ["I", "2a", 0, 0, 0.4262], ["I", "6c", 0.1407, 0.807, 0.6761], ["O", "2a", 0, 0, 0.1682], ["O", "2b", "1/3", "2/3", 0.6957], ["O", "6c", 0.0535, 0.6672, 0.1837], ["O", "6c", 0.0931, 0.8404, 0.8662], ["O", "6c", 0.1147, 0.7616, 0.5486]], "relaxed_in": "r²SCAN", "starting_structure": "a calculated one from the Materials Project"}, "ground_state": {"method": "r²SCAN", "program": "dft", "energy_above_hull_meV_per_atom": 0, "magnetic_order": "none"}, "notes_on_the_results": {"notes": ["The static permittivity is too unsure to count as a result. A vibration at Γ is imaginary, at 59i cm⁻¹, so in r²SCAN the crystal would distort, unless zero-point motion or heat holds it. The ions' response holds only at a minimum. From the electrons and the real vibrations alone, the static permittivity would be 16.6 in the plane of a and b and 7.10 along c, with a mean of 13.4. That leaves out a polar vibration that came out imaginary or at zero, so a real crystal's value may be far higher for a field along that vibration's dipole.", "The lowest optical vibration's kinetic energy is 82% I and 17% O, and the highest one's 88% O and 12% I.", "By site, the lowest vibration's kinetic energy is 82% I2."]}, "run_times": {"this_property": ["r²SCAN DFPT Γ-point phonons, permittivity and Born charges with their ground state (34 atoms, 32 k-points, further k-points of its own for the field's response): 6.0 min on 16 vCPUs (Intel Xeon)."]}}